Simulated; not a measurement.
{"formula": "HfTi4Sn", "space_group": "P6/mmm", "property": "magnetic ordering temperature, exchange couplings and magnons", "method": {"name": "r²SCAN linear response, with a classical Monte Carlo", "program": "The DFT code and UppASD 6.0.2"}, "notes": ["The spins are turned slightly, with all the electrons free to relax, and the energy is mapped on E = −Σ J e·e over pairs of unit vectors, so a positive J favours parallel spins.", "The Curie–Weiss temperature is much rougher than an ordering temperature, and can have the wrong sign where couplings compete.", "A coupling's neighbours are the number of such pairs that an atom of its first site has, on average.", "The values leave out spin–orbit coupling."], "caution": "Some of these results are doubtful; see the notes after them.", "structure": {"cell": {"a": 4.723, "c": 5.771}, "sites": [["Hf", "1a", 0, 0, 0], ["Ti", "4h", "1/3", "2/3", 0.2471], ["Sn", "1b", 0, 0, 0.5]], "relaxed_in": "r²SCAN", "starting_structure": "a calculated one from the Alexandria database"}, "values": {"neel_temperature_K": 403, "mean_field_temperature_K": 507, "curie_weiss_temperature_K": -392, "model_keeps_the_order": true, "magnon_bandwidth_meV": 401, "fastest_magnon_speed_km_per_s": 92, "mean_spins_with_what_they_induce_μB": {"Ti": 0.88}, "chief_couplings": [{"pair": "Ti–Ti", "distance_Å": 2.73, "neighbours": 3, "spins": "opposed", "J_meV": -3.1}, {"pair": "Ti–Ti", "distance_Å": 2.85, "neighbours": 1, "spins": "parallel", "J_meV": 2.3}, {"pair": "Ti–Ti", "distance_Å": 2.92, "neighbours": 1, "spins": "parallel", "J_meV": 18.6}, {"pair": "Ti–Ti", "distance_Å": 3.95, "neighbours": 3, "spins": "opposed", "J_meV": -11.5}, {"pair": "Ti–Ti", "distance_Å": 4.0, "neighbours": 3, "spins": "opposed", "J_meV": -16.4}, {"pair": "Ti–Ti", "distance_Å": 5.45, "neighbours": 3, "spins": "opposed", "J_meV": -6.6}, {"pair": "Ti–Ti", "distance_Å": 5.52, "neighbours": 6, "spins": "parallel", "J_meV": 3.4}, {"pair": "Ti–Ti", "distance_Å": 6.15, "neighbours": 3, "spins": "opposed", "J_meV": 3.7}]}, "ground_state": {"method": "r²SCAN", "program": "dft", "energy_above_hull_meV_per_atom": 55, "magnetic_order": "antiferromagnetic"}, "notes_on_the_results": {"notes": ["In this calculation it is a metal.", "All of one atom's couplings add up to: Ti +131 meV. In such a sum each counts as positive where it favours this order. The model fades them out between 12 and 24 Å, and each sum is of the faded ones, though the chief couplings are given whole. In the model, parallel spins lie 116 meV per spin above this order, with the structure held.", "In the model this order is stable against every small turn, so no spiral, canting or other order lies lower.", "Moments this small change their size as they turn, which the model leaves out, so the temperatures may be wrong by a factor of two or more. Couplings that oppose this order cancel 36% of those that favour it. The Monte Carlo's figure is sensitive to errors in that share.", "The magnons are from linear spin-wave theory without anisotropy. The higher magnons would be broadened by the electrons' spin flips. The model holds these small moments at a fixed size, so its magnons may be far off.", "The response is on a k-mesh of 1,089 points, with a smearing of 0.1 eV.", "A metal's distant couplings converge slowly. In our test on 142 metals of up to 16 atoms, by the force theorem, a k-mesh 1.5 times as fine, with the couplings faded out by 36 Å, changed the mean-field temperature by a median 1%. It changed those stiffnesses and magnon speeds that we would give as values by a median 3%, and one in ten by over 14%, and it reversed the order's stability against small turns in 9 of the metals.", "The remaining notes are on the crystal's structure and ground state.", "Only some starts reach its moments, and DFT often gives such a metal moments that the real one lacks, so this one's may not be real."]}, "run_times": {"this_property": ["r²SCAN single point (6 atoms, 180 k-points, spin-polarised, light settings): 16 s on 4 vCPUs (Intel Xeon).", "r²SCAN single point with exchange couplings (6 atoms, 1,089 k-points, spin-polarised): 7.6 min on 8 vCPUs (Intel Xeon).", "UppASD, classical Heisenberg Monte Carlo temperature scan with the model's ground state and spin waves (4 spins and 4,184 couplings per cell, supercells of some thousands of spins): 9.1 min on 4 vCPUs (Intel Xeon).", "Together these used 98 vCPU-minutes."]}}